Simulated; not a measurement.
{"formula": "Sc2SeS2", "space_group": "Immm", "property": "point defect", "of": {"defect": "Se on S's site"}, "method": {"name": "HSE06 supercell at one k-point, with the atoms held where r²SCAN left them after a search in PBEsol, and corrected for its size", "program": "VASP 6.6.1, with our DFT code for the band gap and the permittivities, and pydefect 0.10.1 for the correction", "known_error": "This sort of defect wasn't checked systematically, but donors' levels deeper than 0.1 eV were 0.3 eV from measured ones on average, and anion vacancies' 0.5 eV."}, "notes": ["Charges from +2 to −2 were calculated, in a supercell of 50 atoms whose images lie 10.9 Å apart. There, at one mean-value k-point, away from Γ, VASP relaxed 16 defect structures with PBEsol, and then, with r²SCAN, the best at each charge that the defect held. A relaxation stops, often at its first step in the second functional, once it is predicted to gain under 4 meV more in the first or 8 meV in the second, and that gain is counted. One that runs out of steps may have up to 50 meV left. The size correction (after Kumagai and Oba) uses a static permittivity of 15 to 22 by axis.", "VASP then ran HSE06 on one of the defect's structures and on the perfect cell, with the atoms held. Those are the states that were stable in r²SCAN or might become so, and the hybrid hasn't tested any other charge. The valence-band top is the perfect cell's highest level, moved by r²SCAN's step from its k-point to the true top, and the gap of 2.1 eV is HSE06's by our DFT code.", "An electron that might trap itself beside it wasn't sought. Only the nearest neighbours are listed, so longer bonds may be left out.", "The remaining notes are on the crystal's structure and ground state.", "The gap in r²SCAN is typically 20 to 30% too narrow, by our tests."], "structure": {"cell": {"a": 3.765, "b": 5.112, "c": 11.86}, "sites": [["Sc", "4i", 0, 0, 0.1631], ["Se", "2b", 0, 0.5, 0.5], ["S", "4j", 0.5, 0, 0.3098]], "relaxed_in": "r²SCAN", "starting_structure": "a calculated one, made by putting other elements into a structure from the Materials Project or the Crystallography Open Database and relaxing it with the learned potential PET-OMat"}, "values": {"host_band_gap_eV": 2.13, "stable_charges": [0], "transition_levels": []}, "ground_state": {"method": "r²SCAN", "program": "our DFT code", "energy_above_hull_meV_per_atom": 13, "magnetic_order": "none"}, "notes_on_the_results": {"notes": ["The defect is neutral at every Fermi level, with no level found in the gap. No positive state was found to be stable in the gap. No negative state was found to be stable in the gap.", "Counting from the valence-band top, the study from r²SCAN's energies, in the same gap, has no level in the gap.", "At a charge of 0, it has 4 Sc at 2.64 to 2.70 Å, where S had 4 Sc at 2.57 Å."]}, "run_times": {"this_property": ["Our DFT code, r²SCAN single point (5 atoms, 72 k-points): 5 s on 4 vCPUs (AMD EPYC).", "Our DFT code, HSE06 single point with band energies (5 atoms, 72 k-points, bands at 3 k-points): 80 s on 16 vCPUs (AMD EPYC).", "Our DFT code, r²SCAN single point with band energies (5 atoms, 243 k-points, bands at 4 k-points): 9 s on 4 vCPUs (AMD EPYC).", "Our DFT code, r²SCAN DFPT Γ-point phonons, permittivity and Born charges with their ground state (5 atoms, 144 k-points, further k-points of its own for the field's response): 17 s on 16 vCPUs (AMD EPYC).", "pydefect, finite-size charge corrections, 20 runs: 2 to 4 s each on 4 vCPUs, summing to 56 s.", "Its runs, timed or not, include those on the perfect crystal, and the semilocal search for the defect's structures."]}}